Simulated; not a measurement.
{"title": "In dissolved in ZrN", "series": ["Guests in ZrN, between the sites", "Guests in ZrN, on the N site", "Guests in ZrN, on the Zr site", "In in conducting nitrides, between the sites", "In in conducting nitrides, on a metal's site", "In in conducting nitrides, on a non-metal's site"], "method": "Plane-wave PAW DFT in our DFT code, in a neutral periodic cell of the ideal crystal, of fixed size, at 0 K, with no zero-point energy or spin–orbit coupling. The learned potential PET-OMat-S 1.0 proposed starting structures, and gives none of the values. r²SCAN relaxed them with quicker settings: a 2×2×2 k-mesh, a smearing of 0.2 eV, coarser grids, larger cores for a host's late metals, and plane waves that fade out around 390 eV. r²SCAN's energies are single points at those structures, on a 6×6×6 mesh (interpolated from a coarser one) with that cutoff at 510 eV and a search for lower electronic and magnetic states, and are extrapolated from a smearing of 0.1 eV to none. PBEsol, RPBE and optB86b-vdW gave single points on the coarse mesh, with spin only where r²SCAN has moments and with those structures stretched to each one's own lattice, and take r²SCAN's correction for the mesh.", "definitions": "A solution energy is that of putting one guest atom in the crystal, and is positive where that costs energy. The guest comes from body-centred tetragonal In. A removed host atom goes to a reservoir at either of two limits. Each is where the host meets that pure element (hexagonal close-packed Zr; N₂ gas) or, if that comes first, where the other element's vacancies cost nothing. Each method has its own limits, which are named as in r²SCAN. These are outer bounds, which ignore antisites, the host's other compounds and any that the guest would form. A relaxation volume is by how much the defect would swell a free crystal, from the cell's pressure. The strain energy is roughly what that swelling would take off the solution energy, and hasn't been taken off. A route's highest saddle includes the making of any vacancy, and so is its activation energy in equilibrium, along its easiest direction. Routes and sites that aren't listed aren't compared, and may be lower.", "known_errors": "These solution energies haven't been checked against measurements. Interstitials' barriers in compounds haven't been checked against measurements. In compounds, activation energies were on average 51% off the measured ones, and 9 of 10 were too high. That misses our mark for the values. In tests, a final mesh 1.6 times as dense moved 9 solution energies by 0.03 eV on average (0.9% of their size, and 0.06 eV at most). Cells of twice the size moved 15 solution energies by 0.05 eV on average (1.4% of their size, and 0.19 eV at most). VASP in our DFT code's place moved 9 solution energies by 0.01 eV on average (0.3% of their size, and 0.03 eV at most).", "host": {"name": "ZrN", "structure": "rock salt", "space_group": "Fm-3m (225)", "r²SCAN lattice constants, Å": [4.586, 4.586, 4.586], "r²SCAN bulk modulus, GPa": 262, "supercell": "128 sites, at least 12.97 Å from their images", "formation energy, eV per atom": {"r²SCAN": -1.94, "PBEsol": -1.94, "RPBE": -1.54, "optB86b-vdW": -1.95}, "r²SCAN mean Bader charges, e": {"Zr": 1.98, "N": -1.98}, "r²SCAN chemical potentials, in eV from the pure elements'": {"Zr-rich (where N vacancies cost nothing)": {"Zr": -0.4, "N": -3.48}, "N-rich (where Zr vacancies cost nothing)": {"Zr": -2.62, "N": -1.26}}}, "sites": {"on the Zr site": {"solution energy, eV": {"against pure Zr": {"r²SCAN": 5.08, "PBEsol": 5.34, "RPBE": 5.15, "optB86b-vdW": 5.34}, "Zr-rich (where N vacancies cost nothing)": {"r²SCAN": 4.68, "PBEsol": 4.87, "RPBE": 4.7, "optB86b-vdW": 4.95}, "N-rich (where Zr vacancies cost nothing)": {"r²SCAN": 2.46, "PBEsol": 1.9, "RPBE": 2.73, "optB86b-vdW": 2.13}}, "agreement": "r²SCAN, PBEsol, RPBE and optB86b-vdW put its value against pure Zr from 5.08 to 5.34 eV, a spread of 5% of r²SCAN's value.", "in r²SCAN": {"guest's nearest atoms' distances, Å": {"N": [2.29, 2.29, 2.29, 2.29, 2.29, 2.29]}, "guest's Bader charge, e": 1.64, "guest's Bader volume, Å³": 11.6, "guest's moment, μB": 0.0, "relaxation volume, Å³": 1.8, "those distances in the perfect crystal, Å": {"N": [2.29, 2.29, 2.29, 2.29, 2.29, 2.29]}, "guest's distance from the site, Å": 0.0, "largest move of a host atom, Å": 0.04, "strain energy of the fixed cell, eV": 0.0, "atoms around the guest (x y z from it, Å)": "N 0.00 0.00 2.29; N 0.00 -2.29 0.00; N -2.29 0.00 0.00; N 2.29 0.00 0.00; N 0.00 2.29 0.00; N 0.00 0.00 -2.29; Zr -2.31 0.00 2.31; Zr -2.31 2.31 0.00; Zr 0.00 -2.31 2.31; Zr 0.00 2.31 -2.31; Zr 2.31 0.00 -2.31; Zr 2.31 -2.31 0.00; Zr -2.31 -2.31 0.00; Zr -2.31 0.00 -2.31; Zr 2.31 0.00 2.31; Zr 0.00 -2.31 -2.31; Zr 0.00 2.31 2.31; Zr 2.31 2.31 0.00"}}, "on the N site": {"solution energy, eV": {"against pure N": {"r²SCAN": 10.45, "PBEsol": 10.27, "RPBE": 9.61, "optB86b-vdW": 10.28}, "Zr-rich (where N vacancies cost nothing)": {"r²SCAN": 6.98, "PBEsol": 6.87, "RPBE": 6.98, "optB86b-vdW": 6.78}, "N-rich (where Zr vacancies cost nothing)": {"r²SCAN": 9.19, "PBEsol": 9.84, "RPBE": 8.95, "optB86b-vdW": 9.6}}, "agreement": "r²SCAN, PBEsol, RPBE and optB86b-vdW put its value against pure N from 9.61 to 10.45 eV, a spread of 8% of r²SCAN's value.", "in r²SCAN": {"guest's nearest atoms' distances, Å": {"Zr": [2.54, 2.54, 2.54, 2.54, 2.54, 2.54], "N": [3.3, 3.3, 3.3, 3.3, 3.3, 3.3, 3.3, 3.3, 3.3, 3.3, 3.3, 3.3]}, "guest's Bader charge, e": -1.35, "guest's Bader volume, Å³": 21.3, "guest's moment, μB": 0.0, "relaxation volume, Å³": 21.5, "those distances in the perfect crystal, Å": {"Zr": [2.29, 2.29, 2.29, 2.29, 2.29, 2.29]}, "guest's distance from the site, Å": 0.0, "largest move of a host atom, Å": 0.25, "strain energy of the fixed cell, eV": 0.24, "atoms around the guest (x y z from it, Å)": "Zr -2.54 0.00 0.00; Zr 2.54 0.00 0.00; Zr 0.00 2.54 0.00; Zr 0.00 0.00 -2.54; Zr 0.00 -2.54 0.00; Zr 0.00 0.00 2.54; N -2.33 0.00 -2.33; N 2.33 2.33 0.00; N 0.01 -2.33 -2.33; N -0.01 2.33 2.33; N 2.33 -0.01 2.33; N -2.33 -2.33 0.01; N 2.34 0.00 -2.34; N 0.00 2.34 -2.34; N -2.34 2.34 0.00; N -2.34 0.00 2.34; N 0.00 -2.34 2.34; N 2.34 -2.34 0.00"}}, "added, as an interstitial": {"solution energy, eV": {"r²SCAN": 12.2, "PBEsol": 12.23, "RPBE": 11.88, "optB86b-vdW": 12.11}, "agreement": "r²SCAN, PBEsol, RPBE and optB86b-vdW put it from 11.88 to 12.23 eV, a spread of 3% of r²SCAN's value.", "in r²SCAN": {"form": "The guest is on a site of N, 0.18 Å from its centre. An atom of N lies off the sites, 2.03 Å from the guest.", "guest's nearest atoms' distances, Å": {"N": [2.03], "Zr": [2.51, 2.51, 2.51, 2.62, 2.62, 2.62]}, "guest's Bader charge, e": -0.71, "guest's Bader volume, Å³": 18.9, "guest's moment, μB": 0.0, "relaxation volume, Å³": 30.8, "atoms around the guest (x y z from it, Å)": "N 1.17 -1.17 1.17; Zr 0.13 2.50 0.13; Zr 0.13 -0.13 -2.50; Zr -2.50 -0.13 0.13; Zr 2.62 -0.09 0.11; Zr 0.10 -2.62 0.10; Zr 0.11 -0.09 2.62; N -2.23 -0.10 -2.23; N 0.11 2.22 -2.23; N -2.23 2.22 0.11; N -2.22 -2.45 0.12; N 0.12 -2.45 -2.22; N -2.22 -0.11 2.46; N 2.46 -0.11 -2.22; N 0.11 2.23 2.45; N 2.45 2.23 0.11", "strain energy of the fixed cell, eV": 0.5}}}, "compared": {"Zr-rich (where N vacancies cost nothing)": {"lowest of these sites": {"r²SCAN": "Zr site", "PBEsol": "Zr site", "RPBE": "Zr site", "optB86b-vdW": "Zr site"}, "each route's highest saddle over the guest on its lowest site, eV": {"as an interstitial": {"r²SCAN": 10.29, "PBEsol": 10.1, "RPBE": 9.76, "optB86b-vdW": 9.87}, "by N vacancies": {"r²SCAN": 5.26, "PBEsol": 4.99, "RPBE": 4.99, "optB86b-vdW": 4.84}}, "lowest of these routes": {"r²SCAN": "by N vacancies", "PBEsol": "by N vacancies", "RPBE": "by N vacancies", "optB86b-vdW": "by N vacancies"}}, "N-rich (where Zr vacancies cost nothing)": {"lowest of these sites": {"r²SCAN": "Zr site", "PBEsol": "Zr site", "RPBE": "Zr site", "optB86b-vdW": "Zr site"}, "each route's highest saddle over the guest on its lowest site, eV": {"as an interstitial": {"r²SCAN": 12.5, "PBEsol": 13.07, "RPBE": 11.73, "optB86b-vdW": 12.69}, "by N vacancies": {"r²SCAN": 11.91, "PBEsol": 13.9, "RPBE": 10.9, "optB86b-vdW": 13.29}}, "lowest of these routes": {"r²SCAN": "by N vacancies", "PBEsol": "as an interstitial", "RPBE": "by N vacancies", "optB86b-vdW": "as an interstitial"}}}, "run_times": ["r²SCAN relaxation of the perfect supercell, in our DFT code (128 atoms): 57 s on 16 vCPUs (AMD EPYC).", "r²SCAN single points at the full cutoff, on the fine mesh with a search for lower electronic states, and on the coarse mesh, in our DFT code (128 atoms): 1,172 s on 16 vCPUs (Intel Xeon).", "single points in PBEsol, RPBE, optB86b-vdW, in our DFT code (128 atoms): 121 s on 8 vCPUs (AMD EPYC).", "relaxations of a reference crystal or molecule in each functional, in our DFT code, 8 runs (2 atoms): 6 to 19 s each on 8 vCPUs (AMD EPYC).", "a search for single sites' forms with the learned potential PET-OMat-S 1.0, which only proposes structures, 2 runs (128 atoms): 57 to 64 s each on 4 vCPUs (Intel Xeon).", "r²SCAN relaxations of one site, in our DFT code, 2 runs (128 atoms): 330 to 354 s each on 8 vCPUs (Intel Xeon).", "r²SCAN single points at the full cutoff, on the fine mesh with a search for lower electronic states, and on the coarse mesh, in our DFT code, 5 runs (128 to 129 atoms): 35 to 47 s each on one H100.", "single points in PBEsol, RPBE, optB86b-vdW, in our DFT code, 3 runs (128 to 129 atoms): 13 to 29 s each on one H100.", "a search for forms and paths with the learned potential PET-OMat-S 1.0, which only proposes structures (129 atoms): 1,085 s on 8 vCPUs (Intel Xeon).", "a stretch of the search for the lowest path, which is many r²SCAN relaxations and elastic bands, in our DFT code (129 atoms): 245 s on one H100."]}